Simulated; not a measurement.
{"formula": "Ni2IrGe", "space_group": "P4/mmm", "property": "magnetic ordering temperature, exchange couplings and magnons", "method": {"name": "r²SCAN linear response, with a classical Monte Carlo", "program": "The DFT code and UppASD 6.0.2"}, "notes": ["The spins are turned slightly, with all the electrons free to relax, and the energy is mapped on E = −Σ J e·e over pairs of unit vectors, so a positive J favours parallel spins.", "The Curie–Weiss temperature is much rougher than an ordering temperature, and can have the wrong sign where couplings compete.", "A coupling's neighbours are the number of such pairs that an atom of its first site has, on average.", "The values leave out spin–orbit coupling."], "caution": "Some of these results are doubtful; see the notes after them.", "values": {"curie_temperature_K": 214, "mean_field_temperature_K": 285, "curie_weiss_temperature_K": 285, "model_keeps_the_order": true, "magnon_bandwidth_meV": 636, "spin_wave_stiffness_meV_Å2": 469, "exchange_stiffness_pJ_per_m": 3.4, "mean_spins_with_what_they_induce_μB": {"Ni": 0.45}, "chief_couplings": [{"pair": "Ni–Ni", "distance_Å": 2.56, "neighbours": 4, "J_meV": 12.4}, {"pair": "Ni–Ni", "distance_Å": 3.62, "neighbours": 2, "J_meV": -2.6}, {"pair": "Ni–Ni", "distance_Å": 3.62, "neighbours": 2, "J_meV": 1.0}, {"pair": "Ni–Ni", "distance_Å": 3.74, "neighbours": 2, "J_meV": 1.2}, {"pair": "Ni–Ni", "distance_Å": 4.53, "neighbours": 8, "J_meV": 2.9}, {"pair": "Ni–Ni", "distance_Å": 5.12, "neighbours": 4, "J_meV": 2.3}, {"pair": "Ni–Ni", "distance_Å": 5.21, "neighbours": 4, "J_meV": -3.4}, {"pair": "Ni–Ni", "distance_Å": 5.21, "neighbours": 4, "J_meV": 2.1}]}, "structure": {"cell": {"a": 3.624, "c": 3.74}, "sites": [["Ni", "2e", 0, 0.5, 0.5], ["Ir", "1a", 0, 0, 0], ["Ge", "1c", 0.5, 0.5, 0]], "relaxed_in": "r²SCAN", "starting_structure": "a calculated one from the Alexandria database"}, "ground_state": {"method": "r²SCAN", "program": "dft", "energy_above_hull_meV_per_atom": 42, "magnetic_order": "ferromagnetic"}, "notes_on_the_results": {"notes": ["In this calculation it is a metal.", "All of one atom's couplings add up to: Ni +73.7 meV. The model fades them out between 12 and 24 Å, and each sum is of the faded ones, though the chief couplings are given whole.", "In the model this order is stable against every small turn, so no spiral, canting or other order lies lower.", "Moments this small change their size as they turn, which the model leaves out, so the temperatures may be wrong by a factor of two or more. Couplings that oppose this order cancel 31% of those that favour it. The Monte Carlo's figure is sensitive to errors in that share.", "The magnons are from linear spin-wave theory without anisotropy. Their stiffness is the geometric mean of three principal values that run from 200 to 720 meV Å². The higher magnons would be broadened by the electrons' spin flips. The model holds these small moments at a fixed size, so its magnons may be far off.", "The response is on a k-mesh of 2,000 points, with a smearing of 0.1 eV.", "A metal's distant couplings converge slowly. In our test on 142 metals of up to 16 atoms, by the force theorem, a k-mesh 1.5 times as fine, with the couplings faded out by 36 Å, changed the mean-field temperature by a median 1%. It changed those stiffnesses and magnon speeds that we would give as values by a median 3%, and one in ten by over 14%, and it reversed the order's stability against small turns in 9 of the metals.", "The remaining notes are on the crystal's structure and ground state.", "DFT often gives a metal weak moments that the real one lacks, so this one's may not be real."]}, "run_times": {"this_property": ["r²SCAN single point (4 atoms, 288 k-points, spin-polarised, light settings): 12 s on 4 vCPUs (Intel Xeon).", "r²SCAN single point with exchange couplings (4 atoms, 2,000 k-points, spin-polarised): 7.3 min on 4 vCPUs (Intel Xeon).", "UppASD, classical Heisenberg Monte Carlo temperature scan with the model's ground state and spin waves (2 spins and 2,400 couplings per cell, supercells of some thousands of spins): 7.1 min on 4 vCPUs (AMD EPYC).", "Together these used 58 vCPU-minutes."]}}